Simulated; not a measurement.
{"formula": "ErMgInS4", "space_group": "Imma", "property": "relaxed structure and formation energy", "method": {"name": "r²SCAN", "program": "our DFT code", "known_error": "On compounds of trivalent lanthanides with 4f in the core in our tests, it missed measured volumes by 1.5% and five formation enthalpies by 0.1 eV per atom on average. Its competing phases and elements may have used any of our builds. Put on one zero, their energies agreed within 0.13 meV per atom in nine of ten, but about one magnetic run in fifty ended in another state."}, "notes": ["A learned potential took the relaxation's first steps, and DFT finished it. No distortion of lower symmetry was looked for, except any that an order of spins or orbitals brings, so the crystal may be unstable against one.", "The hull is built from a list of measured and predicted phases of these elements, in the same method. Most of those were relaxed by a learned potential and then loosely by DFT, which in a few left the potential's cell as it was.", "A label such as S1 counts that element's sites, in the structure's order.", "Our list of phases has no other structure of this formula, so none was compared.", "Er is calculated as trivalent, with its 4f electrons held in the core, so their moment and levels are left out. Its PAW file is pslibrary's, regenerated with an added f projector that was set by agreement with VASP.", "Holding 4f in the core leaves false steps in formation energy from one lanthanide to the next. The energy above the hull mostly cancels these steps. A frozen 4f shell overstates the lanthanides' contraction. In our r²SCAN tests against measured cells, insulators' volumes were typically 2% too large with Pr or Nd and 1 to 2% too small with Dy to Tm, against 0.5% too large with Y, La or Lu.", "The gap in r²SCAN is typically 20 to 30% too narrow, by our tests."], "values": {"formation_energy_eV_per_atom": -1.605, "energy_above_hull_meV_per_atom": 18, "band_gap_eV": 1.19, "gap_is_direct": true, "least_direct_gap_eV": 1.19, "density_g_per_cm3": 4.47, "volume_Å3_per_atom": 23.08, "magnetic_order_without_4f_moments": "none", "dimensions_of_bonding": 3, "is_polar": false, "nearest_neighbours_Å": {"In–S": 2.48, "Mg–S": 2.61, "Er–S": 2.69}, "neighbours": {"Er": "6 S at 2.69 Å [ErS₆ octahedron, angles 86 to 94°]", "Mg": "6 S (4 at 2.61 and 2 at 2.63 Å) [MgS₆ octahedron, angles 85 to 95°]", "In": "4 S (2 at 2.48 and 2 at 2.50 Å) [InS₄ tetrahedron, angles 105 to 116°]", "S1": "1 In at 2.48 Å, 2 Mg at 2.61 Å and 1 Er at 2.69 Å", "S2": "1 In at 2.50 Å, 1 Mg at 2.63 Å and 2 Er at 2.69 Å"}, "shortest_distances_of_other_pairs_Å": {"Mg–Mg": 3.84, "Er–Mg": 3.85, "Er–Er": 3.87}, "lowest_mixture_of_other_formulas": [{"formula": "MgIn2S4", "space_group": "Fd-3m", "share_of_atoms": 0.5, "formation_energy_eV_per_atom": -1.046, "structure_is_from": "the Materials Project"}, {"formula": "Er2S3", "space_group": "Ia-3", "share_of_atoms": 0.357, "formation_energy_eV_per_atom": -2.407, "structure_is_by_analogy": true}, {"formula": "MgS", "space_group": "Fm-3m", "share_of_atoms": 0.143, "formation_energy_eV_per_atom": -1.677, "structure_is_from": "the Materials Project"}], "energy_above_that_mixture_meV_per_atom": 18}, "structure": {"cell": {"a": 7.681, "b": 7.731, "c": 10.882}, "sites": [["Er", "4a", 0, 0, 0], ["Mg", "4c", 0.25, 0.25, 0.25], ["In", "4e", 0, 0.25, 0.632], ["S", "8h", 0, 0.0211, 0.2467], ["S", "8i", 0.2426, 0.25, 0.0083]], "relaxed_in": "r²SCAN", "before_relaxation": {"source": "a calculated one from the Alexandria database", "space_group": "Imma", "cell": {"a": 7.735, "b": 7.769, "c": 10.957}, "sites": [["Er", "4a", 0, 0, 0], ["Mg", "4c", 0.25, 0.25, 0.25], ["In", "4e", 0, 0.25, 0.6323], ["S", "8h", 0, 0.0224, 0.2462], ["S", "8i", 0.242, 0.25, 0.0085]]}}, "notes_on_the_results": {"notes": ["Through its 6 S, Er shares edges with 2 Er and 4 Mg, and corners with 6 In. Through its 6 S, Mg shares edges with 4 Er and 2 Mg, and corners with 6 In. Through its 4 S, In shares corners with 6 Er and 6 Mg.", "The formation energy is relative to hcp Er (taken without spin, though weak 5d moments would lower that metal by about 20 meV per atom in r²SCAN with 4f frozen), hcp Mg, tetragonal In and orthorhombic S₈.", "The Er₂S₃ in the mixture lies 11 meV per atom below a measured form, which is in space group P2_1/m (COD 1526828).", "No moments survive from a start with parallel spins.", "The band gap is direct, at Γ."]}, "run_times": {"relaxation_and_ground_state": ["The learned potential PET-OMat, first guess at the structure, which DFT may not use (14 atoms): 13 s on 4 vCPUs (AMD EPYC).", "Our DFT code, r²SCAN single point, 2 runs (14 atoms): 7 s (3×3×3 k-mesh, spin-polarised) and 7 s (5×5×5 k-mesh) on 4 vCPUs (AMD EPYC).", "Our DFT code, r²SCAN relaxation (14 atoms, 3×3×3 k-mesh, 5 steps): 8 s on 4 vCPUs (AMD EPYC).", "Our DFT code, r²SCAN single point with band energies (14 atoms, 3×3×3 k-mesh, bands at 54 k-points): 6 s on 16 vCPUs (AMD EPYC).", "Our DFT code, r²SCAN single point with band energies (14 atoms, 3×3×3 k-mesh, bands at 4 k-points): 6 s on 4 vCPUs (AMD EPYC).", "Together these used 4.3 vCPU-minutes."]}}